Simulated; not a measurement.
{"series": "on amorphous SiO₂ with 4.1 OH per nm²: first SiL₄ binds at O–H and loses L as HL; and in this step the grafted group loses L as HL to another O–H", "what_changes": "the ligand L", "about": "These values are gathered from the members' own records, and the series may have further members that aren't given here. A pair of members is compared in the methods that have both. The methods disagree on it if two put it in opposite orders, each by more than any stated margin, and it's otherwise too close to tell if one is within that margin. Signs are counted likewise. A percentage is null where the mean size is within the margin. Agreement between methods doesn't show that they're right.", "quantities": [{"quantity": "the barrier from the lowest earlier minimum on the surface to the saddle, in eV", "methods_and_checks": ["Plane-wave PAW DFT on slabs in the DFT code, with no zero-point terms. A learned potential proposed the structures, r²SCAN+rVV10 converged them, and any other method is a single point on those. This sort of step missed our check against measurements. Against 4 measured apparent activation energies, of silanes with silica's OH and of water with Al–CH₃, with zero-point terms added, r²SCAN+rVV10 was off by 0.27 eV on average (31% of their mean size), and too low in 2. On the same structures the error was 0.26 eV (30%) in HSE06-D3(BJ), 0.28 eV (33%) in rev-vdW-DF2, 0.48 eV (56%) in RPBE. Of 5 differences over 0.3 eV between those cases, r²SCAN+rVV10 had the right sign in 3, and was off by 0.45 eV (55%) on average. One reference was measured in supercritical CO₂, and one is our slope through two measured rates. No barrier of a metal precursor, or on a nitride, was checked. As a rough test of energies, one molecule's ligand exchanges in r²SCAN+rVV10 released this share of a whole cycle's measured heat, which includes the film's condensation: 72% for Al₂O₃. RPBE has no dispersion term, so can put a state that dispersion binds, as it does a large adsorbed molecule, far too high. The methods' agreement is therefore also counted without it. A value “on a cluster” is a hybrid's on the slab, corrected to the named method on a cluster that is cut from it, and so isn't independent of that hybrid's."], "members": [{"member": "Cl", "note": "Its first exchange was kept to paired silanols, and so may be at another site than that exchange's own record has. It lies at whichever site of one amorphous patch its own search chose, so a difference from another member can be that of their sites.", "r²SCAN+rVV10": 1.13, "CCSD(T) on a cluster": 1.32, "HSE06-D3(BJ)": 1.23, "rev-vdW-DF2": 1.08, "RPBE": 1.38, "ωB97M-V": 1.26}, {"member": "F", "note": "Its own record lists a doubt. Its first exchange was kept to paired silanols, and so may be at another site than that exchange's own record has. It lies at whichever site of one amorphous patch its own search chose, so a difference from another member can be that of their sites.", "r²SCAN+rVV10": 0.89, "CCSD(T) on a cluster": 1.1, "HSE06-D3(BJ)": 0.97, "rev-vdW-DF2": 0.87, "RPBE": 1.21, "ωB97M-V": 1.02}, {"member": "I", "note": "Its first exchange was kept to paired silanols, and so may be at another site than that exchange's own record has. It lies at whichever site of one amorphous patch its own search chose, so a difference from another member can be that of their sites.", "r²SCAN+rVV10": 1.3, "CCSD(T) on a cluster": 1.41, "HSE06-D3(BJ)": 1.42, "rev-vdW-DF2": 1.3, "RPBE": 1.45, "ωB97M-V": 1.35}, {"member": "OEt", "note": "Its first exchange was kept to paired silanols, and so may be at another site than that exchange's own record has. It lies at whichever site of one amorphous patch its own search chose, so a difference from another member can be that of their sites.", "r²SCAN+rVV10": 1.2, "CCSD(T) on a cluster": 1.41, "HSE06-D3(BJ)": 1.32, "rev-vdW-DF2": 1.18, "RPBE": 1.57, "ωB97M-V": 1.38}], "agreement": {"margin": 0.03, "all methods but CCSD(T) on a cluster and RPBE": {"on_each_member's_sign": {"agree": 4, "disagree": 0}, "on_each_pair's_order": {"agree": 5, "disagree": 0, "too_close_to_tell": 1}}, "all methods": {"on_each_member's_sign": {"agree": 4, "disagree": 0}, "on_each_pair's_order": {"agree": 5, "disagree": 1}}, "HSE06-D3(BJ) against r²SCAN+rVV10": {"on_each_member's_sign": {"agree": 4, "disagree": 0}, "on_each_pair's_order": {"agree": 6, "disagree": 0}, "mean_difference": 0.105, "mean_absolute_difference_as_percent_of_the_mean_size": 9.3, "mean_absolute_difference_in_changes_between_members_as_percent_of_their_mean_size": 10.8}, "rev-vdW-DF2 against r²SCAN+rVV10": {"on_each_member's_sign": {"agree": 4, "disagree": 0}, "on_each_pair's_order": {"agree": 6, "disagree": 0}, "mean_difference": -0.0225, "mean_absolute_difference_as_percent_of_the_mean_size": 2.0, "mean_absolute_difference_in_changes_between_members_as_percent_of_their_mean_size": 11.5}, "ωB97M-V against r²SCAN+rVV10": {"on_each_member's_sign": {"agree": 4, "disagree": 0}, "on_each_pair's_order": {"agree": 5, "disagree": 0, "too_close_to_tell": 1}, "mean_difference": 0.123, "mean_absolute_difference_as_percent_of_the_mean_size": 10.8, "mean_absolute_difference_in_changes_between_members_as_percent_of_their_mean_size": 30.0}, "CCSD(T) on a cluster against r²SCAN+rVV10": {"on_each_member's_sign": {"agree": 4, "disagree": 0}, "on_each_pair's_order": {"agree": 5, "disagree": 0, "too_close_to_tell": 1}, "mean_difference": 0.18, "mean_absolute_difference_as_percent_of_the_mean_size": 15.9, "mean_absolute_difference_in_changes_between_members_as_percent_of_their_mean_size": 24.6}, "RPBE against r²SCAN+rVV10": {"on_each_member's_sign": {"agree": 4, "disagree": 0}, "on_each_pair's_order": {"agree": 5, "disagree": 1}, "mean_difference": 0.272, "mean_absolute_difference_as_percent_of_the_mean_size": 24.1, "mean_absolute_difference_in_changes_between_members_as_percent_of_their_mean_size": 56.2}}}, {"quantity": "the largest rise on the whole way from the reactants to the products, any desorption included, in eV", "methods_and_checks": ["Plane-wave PAW DFT on slabs in the DFT code, with no zero-point terms. A learned potential proposed the structures, r²SCAN+rVV10 converged them, and any other method is a single point on those. This sort of step missed our check against measurements. Against 4 measured apparent activation energies, of silanes with silica's OH and of water with Al–CH₃, with zero-point terms added, r²SCAN+rVV10 was off by 0.27 eV on average (31% of their mean size), and too low in 2. On the same structures the error was 0.26 eV (30%) in HSE06-D3(BJ), 0.28 eV (33%) in rev-vdW-DF2, 0.48 eV (56%) in RPBE. Of 5 differences over 0.3 eV between those cases, r²SCAN+rVV10 had the right sign in 3, and was off by 0.45 eV (55%) on average. One reference was measured in supercritical CO₂, and one is our slope through two measured rates. No barrier of a metal precursor, or on a nitride, was checked. As a rough test of energies, one molecule's ligand exchanges in r²SCAN+rVV10 released this share of a whole cycle's measured heat, which includes the film's condensation: 72% for Al₂O₃. RPBE has no dispersion term, so can put a state that dispersion binds, as it does a large adsorbed molecule, far too high. The methods' agreement is therefore also counted without it. A value “on a cluster” is a hybrid's on the slab, corrected to the named method on a cluster that is cut from it, and so isn't independent of that hybrid's."], "members": [{"member": "Cl", "note": "Its first exchange was kept to paired silanols, and so may be at another site than that exchange's own record has. It lies at whichever site of one amorphous patch its own search chose, so a difference from another member can be that of their sites.", "r²SCAN+rVV10": 1.13, "CCSD(T) on a cluster": 1.32, "HSE06-D3(BJ)": 1.23, "rev-vdW-DF2": 1.08, "RPBE": 1.38, "ωB97M-V": 1.26}, {"member": "F", "note": "Its own record lists a doubt. Its first exchange was kept to paired silanols, and so may be at another site than that exchange's own record has. It lies at whichever site of one amorphous patch its own search chose, so a difference from another member can be that of their sites.", "r²SCAN+rVV10": 0.89, "CCSD(T) on a cluster": 1.1, "HSE06-D3(BJ)": 0.97, "rev-vdW-DF2": 0.87, "RPBE": 1.21, "ωB97M-V": 1.02}, {"member": "I", "note": "Its first exchange was kept to paired silanols, and so may be at another site than that exchange's own record has. It lies at whichever site of one amorphous patch its own search chose, so a difference from another member can be that of their sites.", "r²SCAN+rVV10": 1.3, "CCSD(T) on a cluster": 1.41, "HSE06-D3(BJ)": 1.42, "rev-vdW-DF2": 1.3, "RPBE": 1.45, "ωB97M-V": 1.35}, {"member": "OEt", "note": "Its first exchange was kept to paired silanols, and so may be at another site than that exchange's own record has. It lies at whichever site of one amorphous patch its own search chose, so a difference from another member can be that of their sites.", "r²SCAN+rVV10": 1.2, "CCSD(T) on a cluster": 1.41, "HSE06-D3(BJ)": 1.32, "rev-vdW-DF2": 1.18, "RPBE": 1.57, "ωB97M-V": 1.38}], "agreement": {"margin": 0.03, "all methods but CCSD(T) on a cluster and RPBE": {"on_each_member's_sign": {"agree": 4, "disagree": 0}, "on_each_pair's_order": {"agree": 5, "disagree": 0, "too_close_to_tell": 1}}, "all methods": {"on_each_member's_sign": {"agree": 4, "disagree": 0}, "on_each_pair's_order": {"agree": 5, "disagree": 1}}, "HSE06-D3(BJ) against r²SCAN+rVV10": {"on_each_member's_sign": {"agree": 4, "disagree": 0}, "on_each_pair's_order": {"agree": 6, "disagree": 0}, "mean_difference": 0.105, "mean_absolute_difference_as_percent_of_the_mean_size": 9.3, "mean_absolute_difference_in_changes_between_members_as_percent_of_their_mean_size": 10.8}, "rev-vdW-DF2 against r²SCAN+rVV10": {"on_each_member's_sign": {"agree": 4, "disagree": 0}, "on_each_pair's_order": {"agree": 6, "disagree": 0}, "mean_difference": -0.0225, "mean_absolute_difference_as_percent_of_the_mean_size": 2.0, "mean_absolute_difference_in_changes_between_members_as_percent_of_their_mean_size": 11.5}, "ωB97M-V against r²SCAN+rVV10": {"on_each_member's_sign": {"agree": 4, "disagree": 0}, "on_each_pair's_order": {"agree": 5, "disagree": 0, "too_close_to_tell": 1}, "mean_difference": 0.123, "mean_absolute_difference_as_percent_of_the_mean_size": 10.8, "mean_absolute_difference_in_changes_between_members_as_percent_of_their_mean_size": 30.0}, "CCSD(T) on a cluster against r²SCAN+rVV10": {"on_each_member's_sign": {"agree": 4, "disagree": 0}, "on_each_pair's_order": {"agree": 5, "disagree": 0, "too_close_to_tell": 1}, "mean_difference": 0.18, "mean_absolute_difference_as_percent_of_the_mean_size": 15.9, "mean_absolute_difference_in_changes_between_members_as_percent_of_their_mean_size": 24.6}, "RPBE against r²SCAN+rVV10": {"on_each_member's_sign": {"agree": 4, "disagree": 0}, "on_each_pair's_order": {"agree": 5, "disagree": 1}, "mean_difference": 0.272, "mean_absolute_difference_as_percent_of_the_mean_size": 24.1, "mean_absolute_difference_in_changes_between_members_as_percent_of_their_mean_size": 56.2}}}, {"quantity": "the reaction energy, in eV", "methods_and_checks": ["Plane-wave PAW DFT on slabs in the DFT code, with no zero-point terms. A learned potential proposed the structures, r²SCAN+rVV10 converged them, and any other method is a single point on those. This sort of step missed our check against measurements. Against 4 measured apparent activation energies, of silanes with silica's OH and of water with Al–CH₃, with zero-point terms added, r²SCAN+rVV10 was off by 0.27 eV on average (31% of their mean size), and too low in 2. On the same structures the error was 0.26 eV (30%) in HSE06-D3(BJ), 0.28 eV (33%) in rev-vdW-DF2, 0.48 eV (56%) in RPBE. Of 5 differences over 0.3 eV between those cases, r²SCAN+rVV10 had the right sign in 3, and was off by 0.45 eV (55%) on average. One reference was measured in supercritical CO₂, and one is our slope through two measured rates. No barrier of a metal precursor, or on a nitride, was checked. As a rough test of energies, one molecule's ligand exchanges in r²SCAN+rVV10 released this share of a whole cycle's measured heat, which includes the film's condensation: 72% for Al₂O₃. RPBE has no dispersion term, so can put a state that dispersion binds, as it does a large adsorbed molecule, far too high. The methods' agreement is therefore also counted without it. A value “on a cluster” is a hybrid's on the slab, corrected to the named method on a cluster that is cut from it, and so isn't independent of that hybrid's."], "members": [{"member": "Cl", "note": "Its first exchange was kept to paired silanols, and so may be at another site than that exchange's own record has. It lies at whichever site of one amorphous patch its own search chose, so a difference from another member can be that of their sites.", "r²SCAN+rVV10": 0.36, "CCSD(T) on a cluster": 0.26, "HSE06-D3(BJ)": 0.44, "rev-vdW-DF2": 0.35, "RPBE": 0.17, "ωB97M-V": 0.32}, {"member": "F", "note": "Its own record lists a doubt. Its first exchange was kept to paired silanols, and so may be at another site than that exchange's own record has. It lies at whichever site of one amorphous patch its own search chose, so a difference from another member can be that of their sites.", "r²SCAN+rVV10": 0.81, "CCSD(T) on a cluster": 0.72, "HSE06-D3(BJ)": 0.74, "rev-vdW-DF2": 0.74, "RPBE": 0.65, "ωB97M-V": 0.75}, {"member": "I", "note": "Its first exchange was kept to paired silanols, and so may be at another site than that exchange's own record has. It lies at whichever site of one amorphous patch its own search chose, so a difference from another member can be that of their sites.", "r²SCAN+rVV10": 0.39, "CCSD(T) on a cluster": 0.29, "HSE06-D3(BJ)": 0.58, "rev-vdW-DF2": 0.38, "RPBE": 0.14, "ωB97M-V": 0.33}, {"member": "OEt", "note": "Its first exchange was kept to paired silanols, and so may be at another site than that exchange's own record has. It lies at whichever site of one amorphous patch its own search chose, so a difference from another member can be that of their sites.", "r²SCAN+rVV10": 0.77, "HSE06-D3(BJ)": 0.79, "rev-vdW-DF2": 0.74, "RPBE": 0.18, "ωB97M-V": 0.73}], "agreement": {"margin": 0.03, "all methods but CCSD(T) on a cluster and RPBE": {"on_each_member's_sign": {"agree": 4, "disagree": 0}, "on_each_pair's_order": {"agree": 4, "disagree": 1, "too_close_to_tell": 1}}, "all methods": {"on_each_member's_sign": {"agree": 4, "disagree": 0}, "on_each_pair's_order": {"agree": 3, "disagree": 1, "too_close_to_tell": 2}}, "HSE06-D3(BJ) against r²SCAN+rVV10": {"on_each_member's_sign": {"agree": 4, "disagree": 0}, "on_each_pair's_order": {"agree": 4, "disagree": 1, "too_close_to_tell": 1}, "mean_difference": 0.055, "mean_absolute_difference_as_percent_of_the_mean_size": 15.5, "mean_absolute_difference_in_changes_between_members_as_percent_of_their_mean_size": 48.6}, "rev-vdW-DF2 against r²SCAN+rVV10": {"on_each_member's_sign": {"agree": 4, "disagree": 0}, "on_each_pair's_order": {"agree": 4, "disagree": 0, "too_close_to_tell": 2}, "mean_difference": -0.03, "mean_absolute_difference_as_percent_of_the_mean_size": 5.2, "mean_absolute_difference_in_changes_between_members_as_percent_of_their_mean_size": 11.6}, "ωB97M-V against r²SCAN+rVV10": {"on_each_member's_sign": {"agree": 4, "disagree": 0}, "on_each_pair's_order": {"agree": 4, "disagree": 0, "too_close_to_tell": 2}, "mean_difference": -0.05, "mean_absolute_difference_as_percent_of_the_mean_size": 8.6, "mean_absolute_difference_in_changes_between_members_as_percent_of_their_mean_size": 4.6}, "RPBE against r²SCAN+rVV10": {"on_each_member's_sign": {"agree": 4, "disagree": 0}, "on_each_pair's_order": {"agree": 4, "disagree": 0, "too_close_to_tell": 2}, "mean_difference": -0.298, "mean_absolute_difference_as_percent_of_the_mean_size": 51.1, "mean_absolute_difference_in_changes_between_members_as_percent_of_their_mean_size": 78.0}, "CCSD(T) on a cluster against r²SCAN+rVV10": {"on_each_member's_sign": {"agree": 3, "disagree": 0}, "on_each_pair's_order": {"agree": 2, "disagree": 0, "too_close_to_tell": 1}, "mean_difference": -0.0967, "mean_absolute_difference_as_percent_of_the_mean_size": 18.6, "mean_absolute_difference_in_changes_between_members_as_percent_of_their_mean_size": 2.2}}}]}